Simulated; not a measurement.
{"formula": "Pd2AuF8", "space_group": "C2/m", "property": "band gap", "method": {"name": "HSE06, without phonons or spin–orbit coupling", "program": "dft", "known_error": "In our one test on a magnet of a 4d or 5d metal HSE06's gap was about 2 eV wider than the measured one, and in 44 magnetic insulators of 3d metals it missed by 0.7 eV on average."}, "notes": ["Whether the gap is direct is judged in the zone of the magnetic cell, which is twice as large as the crystal's primitive cell and folds its bands.", "Spin–orbit coupling, which is left out, may change this gap.", "The remaining notes are on the crystal's structure and ground state.", "r²SCAN can choose the wrong magnetic order, or give one to a crystal that really has none."], "caution": "The crystal's structure or ground state is in some doubt; see the notes after the results.", "values": {"band_gap_eV": 2.07, "gap_type": "indirect", "least_direct_gap_eV": 2.12, "band_gap_with_spin_orbit_eV": null, "sizes_of_the_largest_moments_within_atomic_spheres_μB": {"Pd": 0.6, "Au": 0.58}}, "structure": {"cell": {"a": 10.446, "b": 6.773, "c": 4.449, "beta": 91.24}, "sites": [["Pd", "4i", 0.3914, 0, 0.7518], ["Au", "2a", 0, 0, 0], ["F", "4i", 0.2101, 0, 0.7598], ["F", "4i", 0.4136, 0, 0.2528], ["F", "8j", 0.1055, 0.2085, 0.252]], "relaxed_in": "r²SCAN", "starting_structure": "a calculated one from the Alexandria database"}, "ground_state": {"method": "r²SCAN", "program": "dft", "energy_above_hull_meV_per_atom": 98, "band_gap_eV": 0.7, "band_gap_with_spin_orbit_eV": 0.62, "magnetic_order": "antiferromagnetic"}, "notes_on_the_results": {"notes": ["HSE06 with spin–orbit coupling isn't set up here for magnets. The change that the coupling makes in r²SCAN would leave a gap of 1.99 eV, but what it does to this partly filled shell there needn't hold in HSE06.", "The remaining notes are on the crystal's structure and ground state.", "In its magnetic order, a distortion strains the crystal by up to 0.4% and shifts atoms by up to 0.02 Å, which is averaged out in the structure that is given."]}, "run_times": {"this_property": ["HSE06 single point with band energies (22 atoms, 24 k-points, bands at 13 k-points, spin-polarised): 54 s on 16 vCPUs (AMD EPYC)."]}}